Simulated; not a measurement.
{"formula": "Sr2Ag5Ga2", "space_group": "P4/mmm", "property": "orbital make-up of the electronic states", "method": {"name": "r²SCAN, with Löwdin's projections of the states", "program": "our DFT code", "known_error": "In our tests on 61 crystals, our DFT code and VASP agreed within 0.05 eV on a centre and 1 point on a share nine times in ten, but another choice of orbitals often changes a share by 10 to 60% of itself, and typically moves a centre by 0.1 eV, or by 0.3 for an early metal's d and 0.7 for a metal's p."}, "notes": ["Our DFT code projects the states on free atoms' orbitals, made orthogonal by Löwdin's method, and our own script averages over energy, so counts and shares are approximate.", "A shell's centre is the mean energy of the middle 80% of its filled states, over all its element's atoms, and its marks are the means around their 10% and 90% points. Its count includes its share of the bonds, so a formally empty shell has one too.", "Energies are from the Fermi level, and states are counted down to −12 eV, or −17 for Ga 4s and Ga 4p. A shell may have gaps between its marks, so its centre is a mean and needn't be a level. Weight in a distant band can pull a mark far out, and the centre too.", "Densities of states are of both spins, and are converged to about 5%, except beside narrow peaks and in dips. Those at the Fermi level are averaged over about 0.1 eV, so beside a steep edge they take in its tail.", "The rest of the states lies in shells that aren't named, such as most elements' outer s, or in no orbital, as between the atoms. Most metals' empty p shells aren't projected on, so their neighbours' counts and shares take in part of that weight.", "The empty d shell of Sr is projected on for the shares, and not for the counts.", "The d shell of Sr is wide enough to take in part of the neighbours' states, so its weight at the Fermi level can be too high."], "values": {"filled_shells": {"Ag 4d": {"electrons_per_atom": 9.8, "centre_eV": -5.13, "lower_mark_eV": -5.7, "upper_mark_eV": -4.4}, "Ga 4s": {"electrons_per_atom": 1.4, "centre_eV": -6.57, "lower_mark_eV": -8.4, "upper_mark_eV": -1.7}, "Ga 4p": {"electrons_per_atom": 2.9, "centre_eV": -2.48, "lower_mark_eV": -5.9, "upper_mark_eV": -0.3}}, "states_at_the_fermi_level_per_eV_per_atom": 0.41, "mean_states_per_eV_per_atom_in_ranges_from_the_fermi_level": {"−1.5 to 0 eV": 0.34, "−0.3 to 0 eV": 0.4, "0 to 0.3 eV": 0.41, "0 to 1.5 eV": 0.4}, "shares_at_the_fermi_level_percent": {"Ga 4p": 34, "Sr 4d": 27, "Ag 4d": 6, "Ga 4s": 4, "the rest": 29}, "states_at_the_fermi_level_per_eV_per_atom_of_its_element": {"Sr 4d": 0.51, "Ag 4d": 0.046, "Ga 4s": 0.066, "Ga 4p": 0.63}}, "structure": {"cell": {"a": 4.713, "c": 9.018}, "sites": [["Sr", "1a", 0, 0, 0], ["Sr", "1b", 0, 0, 0.5], ["Ag", "1c", 0.5, 0.5, 0], ["Ag", "4i", 0, 0.5, 0.2293], ["Ga", "2h", 0.5, 0.5, 0.3552]], "relaxed_in": "r²SCAN", "starting_structure": "a calculated one from the Alexandria database"}, "ground_state": {"method": "r²SCAN", "program": "our DFT code", "energy_above_hull_meV_per_atom": 120, "magnetic_order": "none"}, "notes_on_the_results": {"notes": ["Within 1.5 eV of the Fermi level the density of states, per eV and atom and averaged over about 0.1 eV, is highest (0.49) at +1.30 eV. Within 1.5 eV of the Fermi level it is lowest (0.29) at −1.25 eV."]}, "run_times": {"this_property": ["Our DFT code, r²SCAN single point with density of states, 2 runs (9 atoms, 256 k-points, 1,568-point k-mesh for the density of states): 19 to 23 s each on 16 vCPUs.", "Of these, the runs added for the analysis of the shells (methods run: r²SCAN) used 6.1 vCPU-minutes.", "Of these, the runs added for the analysis of the Fermi level (methods run: r²SCAN) used 5.1 vCPU-minutes.", "A calculation may also rest on runs that weren't added for it."]}}